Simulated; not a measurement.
{"formula": "Sr6Al7O16F", "space_group": "I-42d", "property": "point defect", "of": {"defect": "O vacancy", "site": ["O", "16e", 0.0669, 0.1907, 0.3119]}, "method": {"name": "r²SCAN supercell at one k-point, searched from several starting structures in PBEsol, corrected for its size, and set against HSE06's band edges", "program": "VASP 6.6.1, with our DFT code for the band edges and the permittivity, and pydefect 0.10.1 for the correction", "known_error": "Seven anion vacancies' levels were 0.6 eV from measured ones on average; formation energies were 0.5 eV off for Schottky and Frenkel pairs, nearly all in halides, and a like calculation of neutral oxygen vacancies was 0.8 eV off."}, "notes": ["The remaining notes are on the crystal's structure and ground state.", "The gap in r²SCAN is typically 20 to 30% too narrow, by our tests."], "caution": "Some of these results are doubtful; see the notes after them.", "values": {"host_band_gap_eV": 5.26, "stable_charges": [2, 0], "further_charges_may_be_stable": true, "transition_levels": [{"charges": "+2/0", "above_valence_band_eV": 4.46, "below_conduction_band_eV": 0.8}], "formation_energy_with_fermi_level_at_valence_band_top_eV": {"+2": -7.86, "+1": -3.02, "0": 1.07}, "formation_energy_with_fermi_level_in_mid_gap_eV": -2.59, "growth_for_these_energies": {"favours_the_defect": "most", "chemical_potentials_from_elements_at_0_K_eV": {"O": -5.31}, "in_equilibrium_with": ["solid Sr₃Al₄O₉ (structure by analogy)", "solid Sr₂Al₃O₆F (structure by analogy)", "solid Sr₃AlO₄F from the Materials Project", "solid Sr₆Al₇O₁₆ (structure by analogy)"]}, "opposite_growth": {"chemical_potentials_from_elements_at_0_K_eV": {"O": -1.1}, "in_equilibrium_with": ["O₂ gas at 1000 K and 1 bar"], "adds_to_formation_energy_eV": 4.21}, "capture_of_a_carrier": {"charge_before": 0, "captures": "hole", "zero_phonon_line_eV": 4.08, "relaxation_energy_eV": 1.97, "mean_phonon_energy_meV": null, "huang_rhys_factor": null, "classical_barrier_to_nonradiative_capture_eV": null, "emission_peak_if_radiative_eV": 2.11, "emission_width_at_300_K_eV": 0.82}}, "structure": {"cell": {"a": 12.376, "c": 12.187}, "sites": [["Sr", "8c", 0, 0, 0.2993], ["Sr", "8d", 0.1057, 0.25, 0.125], ["Sr", "8d", 0.6403, 0.25, 0.125], ["Al", "4a", 0, 0, 0], ["Al", "8d", 0.3731, 0.25, 0.125], ["Al", "16e", 0.0163, 0.7301, 0.392], ["O", "16e", 0.0378, 0.2021, 0.7262], ["O", "16e", 0.048, 0.6021, 0.3373], ["O", "16e", 0.0669, 0.1907, 0.3119], ["O", "16e", 0.1474, 0.7153, 0.8309], ["F", "4b", 0, 0, 0.5]], "relaxed_in": "r²SCAN", "starting_structure": "a guess, made by putting other elements into another crystal's structure, and relaxing or resizing it with learned potentials"}, "ground_state": {"method": "r²SCAN", "program": "our DFT code", "energy_above_hull_meV_per_atom": 1, "magnetic_order": "none"}, "notes_on_the_results": {"notes": ["Charges from +2 to 0 were calculated, in a supercell of 60 atoms whose images lie 10.7 Å apart. There, at one mean-value k-point, away from Γ, VASP relaxed eight defect structures with PBEsol, and then, with r²SCAN, the best at each charge that the defect held. A relaxation stops, often at its first step in the second functional, once it is predicted to gain under 4 meV more in the first or 8 meV in the second, and that gain is counted. One that runs out of steps may have up to 50 meV left. The size correction (after Kumagai and Oba) uses a static permittivity of 9.0 to 9.4 by axis. Of three sites it is on the one that is lowest at a charge of +2, by 0.25 and 3.75 eV in PBEsol. Its other charges were started only there, and on another site its levels may differ. Of the four sites that O has, only three were calculated.", "Aligned by the mean electrostatic potential, HSE06's valence-band top lies 0.79 eV below r²SCAN's, and its conduction-band bottom 0.30 eV above r²SCAN's, whose gap is 4.17 eV with the supercell's settings. Unless it is said below, a deep level stays put while those edges move, so its depth changes by that edge's shift.", "The level (+2/0) takes more than one electron at once (negative U), and there the charge +1 lies 0.38 eV higher.", "At a charge of +2, one F atom nearby moves 3.2 Å, into the empty site, and then has 1 Al at 1.78 Å and 2 Sr at 2.65 Å. At a charge of 0, its nearest Al (at first 1.72 Å away) moves about 0.1 Å inwards.", "At a charge of 0 the defect can capture a hole from the valence-band top, which frees 4.08 eV. The atoms then rearrange, by 15.8 amu^½ Å in mass-weighted distance, and give 1.97 eV to phonons, so the emission peaks at 2.11 eV. Of that relaxation, 0.53 eV is the correction for the cell's size, mostly for the ions' polarisation beyond it. The motion and its forces are only those within the cell. An atom moves by 1.5 Å or more, so that distance is too long if a like site lies nearer. By the forces that set off that motion, the phonons' mean energy is 40 meV, and so the Huang–Rhys factor is 50. That makes the band 0.66 eV wide at half its height in the cold, and 0.82 eV at 300 K. The two states' parabolas cross 0.56 eV up, which is the classical barrier to capture without light. Any error in HSE06's gap passes into these energies. This capture is at the level (+1/0), 4.08 eV above the valence-band top and 1.18 eV below the conduction-band bottom. That isn't among the levels above, since the state at a charge of +1 misses being stable by 0.38 eV where it comes nearest. In that state, with one unpaired electron and 32% of the atoms' spin on three Sr and two O, one F atom nearby moves 3.2 Å, into the empty site, and then has 1 Al at 1.78 Å and 2 Sr at 2.60 to 2.65 Å. One pair of parabolas doesn't describe so long a move, so the phonons' energy, the Huang–Rhys factor and the barrier can't be trusted. The hole is taken from its band's edge, though by this method it first traps itself in this crystal, by 1.22 eV, which would lower the zero-phonon line by as much. In our tests in GaN, this method's emission peaks were 0.15 to 0.9 eV too low.", "No run was made at a negative charge, since the search stops where PBEsol shows no level of the defect's own for more electrons, so such a state isn't ruled out.", "F₂ and O₂ are taken as no richer than at 1000 K and 1 bar, and all else is at 0 K. With the Fermi level less than 3.93 eV above the valence-band top its energy is below zero, so it would form until it had pushed the Fermi level back.", "At a charge of +2 it has in effect become F on O's site beside a vacancy of F. No barrier to that change was calculated, so a plain vacancy may persist, with other levels. Only the nearest neighbours are listed, so longer bonds may be left out. HSE06 often makes so wide a gap too narrow, by a few tenths of an eV or, in the widest, by over 2 eV, so levels may lie further from one edge or both than is given, and one just inside the true gap may be missed. The edges' error also passes into the formation energies of charged states, and of those with a shallow or localised carrier."]}, "run_times": {"this_property": ["Our DFT code, r²SCAN single point (60 atoms, 16 k-points): 46 s on 4 vCPUs (Intel Xeon).", "Our DFT code, HSE06 single point (60 atoms, 2×2×2 k-mesh): 3.4 min on 32 vCPUs (Intel Xeon).", "Our DFT code, r²SCAN single point with band energies (60 atoms, 3×3×3 k-mesh, bands at 4 k-points): 20 s on 16 vCPUs (Intel Xeon).", "Our DFT code, r²SCAN DFPT Γ-point phonons, permittivity and Born charges with their ground state (60 atoms, 16 k-points, further k-points of its own for the field's response): 4.0 min on 16 vCPUs (Intel Xeon).", "pydefect, finite-size charge corrections, 10 runs: 2 to 3 s each on 4 vCPUs, summing to 22 s.", "Its runs, timed or not, include those on the perfect crystal, and any on an element, but not those behind its hull of competing phases."]}}